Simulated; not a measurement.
{"formula": "PtS2Cl6", "space_group": "P-1", "property": "Bader charges", "method": {"name": "r²SCAN+rVV10, with Bader's analysis of the density", "program": "our DFT code", "known_error": "In our tests on over 100 crystals, our DFT code's and VASP's mean charges of an element differed by 0.01 e in the median, and by about 0.3 e at most, in perchlorates, where our DFT code's match a calculation with all the electrons."}, "notes": ["Sites are numbered by element in the order of the structure's list, and are given only where an element's atoms differ by 0.05 e or more.", "A Bader charge is not an oxidation state: in a salt it's usually smaller, and in an alloy it also counts how the atoms share the space.", "Our own script averages the atoms' charges, and gives any maximum of the density on a bond between two like atoms of a non-metal or metalloid to those atoms.", "The values leave out spin–orbit coupling.", "The remaining notes are on the crystal's structure and ground state.", "In a crystal of molecules, the gap in r²SCAN+rVV10 was typically 35 to 45% narrower than by G₀W₀ in our tests.", "With spin–orbit coupling a gap in r²SCAN+rVV10 is usually too narrow, so it needn't be nearer the real one than the gap without."], "caution": "The crystal's structure or ground state is in some doubt; see the notes after the results.", "values": {"mean_charges_e": {"Pt": 0.52, "S": 0.54, "Cl": -0.27}, "charges_of_unlike_sites_e": {"Cl1": -0.18, "Cl2": -0.17, "Cl3": -0.45}, "mean_basin_volumes_Å3": {"Pt": 20.8, "S": 18.0, "Cl": 27.5}}, "structure": {"cell": {"a": 4.942, "b": 5.958, "c": 7.959, "alpha": 101.44, "beta": 97.01, "gamma": 101.31}, "sites": [["Pt", "1a", 0, 0, 0], ["S", "2i", 0.2885, 0.2863, 0.2132], ["Cl", "2i", 0.0579, 0.5366, 0.2392], ["Cl", "2i", 0.2831, 0.1913, 0.4443], ["Cl", "2i", 0.3258, 0.1021, 0.8271]], "relaxed_in": "r²SCAN+rVV10", "starting_structure": "a measured one from the Crystallography Open Database"}, "ground_state": {"method": "r²SCAN+rVV10", "program": "our DFT code", "energy_above_hull_meV_per_atom": 61, "magnetic_order": "none"}, "notes_on_the_results": {"notes": ["The remaining notes are on the crystal's structure and ground state.", "The crystal's relaxation moved far from the starting structure.", "Its cell's a ends 14% longer than in the measured structure from which it began, which is beyond the usual error."]}, "run_times": {"this_property": ["Our DFT code, r²SCAN+rVV10 single point with Bader charges (9 atoms, 192 k-points): 10 s on 16 vCPUs (AMD EPYC)."]}}